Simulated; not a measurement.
{"formula": "Tl3NbS4", "space_group": "I-43m", "property": "lattice thermal conductivity", "of": {"temperature_K": 300}, "method": {"name": "harmonic phonons by finite displacements in r²SCAN+rVV10", "program": "Our DFT code for the forces and phonopy 4.13 for the interpolation, with our own scripts for the force constants and sums", "known_error": "In our tests of r²SCAN, 11 of 136 crystals with a measured structure had an imaginary mode, and in 7 crystals whose lowest mode was at 20i to 73i cm⁻¹, VASP's lay within 9 cm⁻¹ of it."}, "notes": ["The vibrations are calculated without spin–orbit coupling, which can shift them with such heavy atoms.", "The remaining notes are on the crystal's structure and ground state.", "The gap in r²SCAN+rVV10 is typically 20 to 30% too narrow, by our tests.", "With spin–orbit coupling a gap in r²SCAN+rVV10 is usually too narrow, so it needn't be nearer the real one than the gap without."], "caution": "Some of these results are doubtful; see the notes after them.", "structure": {"cell": {"a": 7.638}, "sites": [["Tl", "6b", 0, 0.5, 0.5], ["Nb", "2a", 0, 0, 0], ["S", "8c", 0.1726, 0.1726, 0.1726]], "relaxed_in": "r²SCAN+rVV10", "starting_structure": "a calculated one from the Materials Project"}, "values": {"conductivity_W_per_m_K": null}, "ground_state": {"method": "r²SCAN+rVV10", "program": "our DFT code", "energy_above_hull_meV_per_atom": 0, "magnetic_order": "none"}, "notes_on_the_results": {"notes": ["No conductivity was calculated, since the Boltzmann equation needs every phonon to be real.", "There are imaginary modes at 1 of the 8 wavevectors that were calculated. The lowest calculated mode is 6i cm⁻¹ at H. It has 95% of its kinetic energy on Tl. Tl moves furthest. So the crystal would probably distort at 0 K, unless zero-point motion prevents it. Heat can make such a structure stable, which harmonic phonons can't show."]}, "run_times": {"this_property": ["Our DFT code, r²SCAN+rVV10 single point, 5 runs (8 atoms, 4×4×4 k-mesh): 8 to 15 s each on 4 vCPUs (AMD EPYC), summing to 66 s.", "Our DFT code, r²SCAN+rVV10 single point, 45 runs: from 9 s (16 atoms, 32 k-points) to 19 s (32 atoms, 16 k-points) on 16 vCPUs (AMD EPYC), summing to 12 min.", "Our DFT code, r²SCAN DFPT permittivity and Born charges with their ground state (8 atoms, 4×4×4 k-mesh, further k-points of its own for the field's response): 48 s on 4 vCPUs (Intel Xeon Platinum 8375C).", "phonopy, phonon spectrum and thermal properties from given force constants (8 atoms): 2 s on 4 vCPUs (AMD EPYC).", "phonopy, phonon density of states from given force constants (8 atoms): 2 s on 4 vCPUs (AMD EPYC).", "Together these used 3.3 vCPU-hours."]}}